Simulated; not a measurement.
{"formula": "Y3Co2Ge3", "space_group": "Cmcm", "property": "phonon spectrum", "method": {"name": "harmonic phonons by finite displacements in r²SCAN", "program": "The DFT code for the forces and phonopy 4.13 for the interpolation, with our own scripts for the force constants and sums", "known_error": "In our tests on crystals that r²SCAN makes magnetic metals, the highest optical frequency at Γ, without any longitudinal shift, was typically 4% from the measured one and at worst 19% (12 crystals), but it gave a stable ferromagnet (hcp Co) a large imaginary mode in two programs."}, "notes": ["The force constants are from frozen waves at 14 distinct wavevectors, on a superlattice that is at least 16 Å across.", "The k-mesh stands for a supercell 42 Å across, and not the 48 or more that we aim at in a metal, to keep within our limits on one calculation's memory and time.", "The electrons are smeared by 0.15 eV, which weakens any anomaly that comes from the Fermi surface.", "The sums over the modes are given whether or not the crystal survives to each temperature, and leave out anharmonicity, thermal expansion, the electrons' part and the spins' part.", "The k-points can move a metal's low modes far: in our tests a denser mesh raised one by half in one metal, and made a large imaginary one real in another.", "The spectrum is that of this magnetic state, and weak moments that the real metal lacks could hide an instability.", "An instability that the Fermi surface causes between the calculated wavevectors could be missed, as could a weak one to a uniform strain.", "The Debye temperature is that of a Debye spectrum with the same mean frequency, and can lie far from the usual one, which rests on the sound waves.", "The dispersion's lines are in the reciprocal axes of the conventional cell, and run from Γ up to the wave that doubles the primitive cell. A point with * is interpolated, which is least sure for the lowest branches, and can make a real mode imaginary.", "Wavevectors q are in the reciprocal axes of the conventional cell. After ≡ comes the shortest equivalent one.", "The remaining notes are on the crystal's structure and ground state.", "r²SCAN puts the magnetic metals Cr, Fe and Co too low in energy beside many of their compounds, so one that has been made can seem unstable, most of all where that element is among its competing phases.", "r²SCAN can give a metal moments that are too large, or that the real one lacks, and can choose the wrong order."], "values": {"has_imaginary_modes": false, "highest_frequency_cm-1": 267, "optical_frequencies_at_gamma_cm-1": [61, 63, 75, 76, 98, 102, 111, 113, 114, 116, 117, 124, 128, 128, 137, 139, 141, 143, 146, 150, 150, 156, 158, 164, 165, 168, 176, 179, 186, 188, 189, 191, 192, 193, 194, 196, 197, 197, 206, 209, 218, 260, 262, 263, 265], "frequencies_at_zone_boundary_cm-1": {"q = (0, 0, 1/2)": [35, 35, 37, 37, 64, 64, 91, 91, 94, 94, 113, 113, 117, 117, 126, 126, 138, 138, 140, 140, 146, 146, 154, 154, 162, 162, 165, 165, 166, 166, 181, 181, 189, 189, 191, 191, 193, 193, 196, 196, 198, 198, 216, 216, 261, 261, 264, 264], "q = (1, 0, 0) ≡ (0, 1, 0)": [77, 83, 90, 95, 96, 96, 101, 102, 103, 106, 108, 115, 119, 123, 124, 125, 130, 133, 135, 136, 140, 140, 145, 147, 155, 155, 156, 166, 166, 172, 176, 177, 185, 187, 188, 188, 196, 197, 198, 205, 211, 211, 218, 219, 258, 259, 264, 267], "q = (1/2, 1/2, 0)": [79, 81, 93, 94, 102, 104, 105, 112, 115, 121, 123, 124, 127, 132, 134, 135, 136, 136, 137, 138, 142, 146, 153, 154, 155, 160, 163, 163, 164, 167, 182, 182, 184, 186, 192, 194, 210, 210, 210, 213, 228, 229, 232, 234, 239, 240, 244, 245], "q = (1/2, 1/2, 1/2)": [80, 80, 95, 95, 104, 104, 108, 108, 120, 120, 122, 122, 131, 131, 133, 133, 135, 135, 137, 137, 142, 142, 154, 154, 158, 158, 166, 166, 168, 168, 180, 180, 185, 185, 192, 192, 210, 210, 212, 212, 229, 229, 233, 233, 240, 240, 244, 244], "q = (1, 0, 1/2) ≡ (0, 1, 1/2)": [86, 86, 93, 93, 93, 93, 98, 98, 105, 105, 115, 115, 116, 116, 121, 121, 136, 136, 138, 138, 140, 140, 146, 146, 155, 155, 155, 155, 172, 172, 178, 178, 188, 188, 190, 190, 196, 196, 198, 198, 211, 211, 219, 219, 259, 259, 266, 266]}, "dispersion_cm-1": {"(ζ, 0, 0)": {"ζ = 0": [0, 0, 0, 61, 63, 75, 76, 98, 102, 111, 113, 114, 116, 117, 124, 128, 128, 137, 139, 141, 143, 146, 150, 150, 156, 158, 164, 165, 168, 176, 179, 186, 188, 189, 191, 192, 193, 194, 196, 197, 197, 206, 209, 218, 260, 262, 263, 265], "ζ = 1/2": [79, 80, 93, 95, 101, 106, 110, 112, 115, 121, 122, 126, 126, 129, 129, 130, 136, 137, 140, 142, 147, 147, 148, 148, 155, 157, 159, 165, 166, 167, 182, 182, 184, 186, 192, 195, 208, 211, 211, 212, 228, 231, 232, 234, 241, 242, 242, 244], "ζ = 1": [77, 83, 90, 95, 96, 96, 101, 102, 103, 106, 108, 115, 119, 123, 124, 125, 130, 133, 135, 136, 140, 140, 145, 147, 155, 155, 156, 166, 166, 172, 176, 177, 185, 187, 188, 188, 196, 197, 198, 205, 211, 211, 218, 219, 258, 259, 264, 267]}, "(0, ζ, 0)": {"ζ = 0": [0, 0, 0, 61, 63, 75, 76, 98, 102, 111, 113, 114, 116, 117, 124, 128, 128, 137, 139, 141, 143, 146, 150, 150, 156, 158, 164, 165, 168, 176, 179, 186, 188, 189, 191, 192, 193, 194, 196, 197, 197, 206, 209, 218, 260, 262, 263, 265], "ζ = 1/2": [46, 52, 75, 76, 81, 82, 86, 102, 102, 113, 114, 115, 115, 121, 121, 128, 129, 132, 136, 138, 142, 146, 150, 151, 154, 158, 159, 161, 164, 178, 179, 182, 186, 187, 191, 191, 196, 197, 198, 199, 201, 208, 212, 219, 259, 260, 264, 266], "ζ = 1": [77, 83, 90, 95, 96, 96, 101, 102, 103, 106, 108, 115, 119, 123, 124, 125, 130, 133, 135, 136, 140, 140, 145, 147, 155, 155, 156, 166, 166, 172, 176, 177, 185, 187, 188, 188, 196, 197, 198, 205, 211, 211, 218, 219, 258, 259, 264, 267]}, "(0, 0, ζ)": {"ζ = 0": [0, 0, 0, 61, 63, 75, 76, 98, 102, 111, 113, 114, 116, 117, 124, 128, 128, 137, 139, 141, 143, 146, 150, 150, 156, 158, 164, 165, 168, 176, 179, 186, 188, 189, 191, 192, 193, 194, 196, 197, 197, 206, 209, 218, 260, 262, 263, 265], "ζ = 1/4*": [18, 19, 32, 51, 53, 83, 83, 91, 96, 102, 108, 117, 117, 121, 122, 128, 133, 138, 139, 141, 144, 148, 150, 153, 157, 159, 164, 165, 168, 173, 180, 183, 189, 189, 191, 191, 193, 194, 196, 197, 197, 202, 212, 218, 261, 261, 263, 265], "ζ = 1/2": [35, 35, 37, 37, 64, 64, 91, 91, 94, 94, 113, 113, 117, 117, 126, 126, 138, 138, 140, 140, 146, 146, 154, 154, 162, 162, 165, 165, 166, 166, 181, 181, 189, 189, 191, 191, 193, 193, 196, 196, 198, 198, 216, 216, 261, 261, 264, 264]}}, "density_of_states": {"bin_width_cm-1": 20, "percent_of_modes": [0, 0, 1, 4, 8, 12, 17, 14, 9, 15, 11, 2, 5, 3]}, "mean_frequency_cm-1": 158, "mean_frequency_by_element_cm-1": {"Y": 143, "Co": 166, "Ge": 168}, "debye_temperature_of_the_mean_frequency_K": 303, "widest_gap_cm-1": 0, "zero_point_energy_meV_per_atom": 29.4, "vibrational_free_energy_meV_per_atom": {"50 K": 29, "100 K": 26, "200 K": 7, "298 K": -23, "600 K": -158, "1000 K": -397}, "vibrational_entropy_J_per_K_mol_atoms": {"50 K": 2.7, "100 K": 10.9, "200 K": 24.6, "298 K": 33.8, "600 K": 50.7, "1000 K": 63.4}, "isochoric_heat_capacity_J_per_K_mol_atoms": {"50 K": 6.9, "100 K": 16.5, "200 K": 22.2, "298 K": 23.7, "600 K": 24.6, "1000 K": 24.8}, "isochoric_specific_heat_at_298_K_J_per_g_K": 0.314, "mean_on_site_force_constant_N_per_m": {"Y": 116, "Co": 105, "Ge": 133}, "rms_displacement_along_one_axis_at_298_K_Å": {"Y": 0.076, "Co": 0.082, "Ge": 0.076}, "rms_displacement_along_one_axis_at_0_K_Å": {"Y": 0.038, "Co": 0.044, "Ge": 0.04}, "rms_displacement_by_axis_at_298_K_Å": {"Y": {"a": 0.081, "b": 0.076, "c": 0.071}, "Co": {"a": 0.074, "b": 0.085, "c": 0.086}, "Ge": {"a": 0.069, "b": 0.083, "c": 0.076}}}, "structure": {"cell": {"a": 4.191, "b": 10.47, "c": 13.938}, "sites": [["Y", "4c", 0, 0.1367, 0.25], ["Y", "8f", 0, 0.4157, 0.1096], ["Co", "8f", 0, 0.29, 0.5867], ["Ge", "4c", 0, 0.8336, 0.25], ["Ge", "8f", 0, 0.122, 0.0411]], "relaxed_in": "r²SCAN", "starting_structure": "a calculated one from the Materials Cloud three-dimensional crystals database, as copied in the data set Massive Atomic Diversity"}, "ground_state": {"method": "r²SCAN", "program": "dft", "energy_above_hull_meV_per_atom": 11, "magnetic_order": "antiferromagnetic"}, "notes_on_the_results": {"notes": ["The zone's boundary is listed only where a wave doubles the cell. The softest mode there has 41% of its kinetic energy on Y, 37% on Ge and 22% on Co, and moves the atoms mostly along b.", "The spectrum has no gap wider than 6 cm⁻¹.", "The forces are those of its calculated antiferromagnetic order at 0 K."]}, "run_times": {"this_property": ["r²SCAN single point, 95 runs (spin-polarised): from 52 s (32 atoms, 96 k-points) to 20 min (64 atoms, 48 k-points) on 16 vCPUs, summing to 10 h.", "r²SCAN single point, 50 runs (128 atoms, 24 k-points, spin-polarised): 4.6 to 19 min each on 32 vCPUs, summing to 9.2 h.", "phonopy, phonon spectrum and thermal properties from given force constants (16 atoms): 2 s on 4 vCPUs (AMD EPYC).", "phonopy, phonon density of states from given force constants (16 atoms): 2 s on 4 vCPUs (AMD EPYC).", "phonopy, phonon dispersion from given force constants (16 atoms): 2 s on 4 vCPUs (AMD EPYC).", "Together these used 454 vCPU-hours."]}}